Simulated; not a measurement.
{"formula": "CaGa2O4", "space_group": "Pna2_1", "property": "point defect", "of": {"defect": "Si on Ga's site", "site": ["Ga", "4a", 0.094, 0.6853, 0.6717]}, "method": {"name": "r²SCAN supercell at one k-point, searched from several starting structures in PBEsol, corrected for its size, and set against HSE06's band edges", "program": "VASP 6.6.1, with our DFT code for the band edges and the permittivity, and pydefect 0.10.1 for the correction", "known_error": "Twenty donors' levels were 0.15 eV from measured ones on average, but the seven deeper than 0.1 eV were 0.4 off and the worst 1.4; formation energies were 0.5 eV off for Schottky and Frenkel pairs, nearly all in halides, and a like calculation of neutral oxygen vacancies was 0.8 eV off."}, "notes": ["The remaining notes are on the crystal's structure and ground state.", "The gap in r²SCAN is typically 20 to 30% too narrow, by our tests."], "caution": "Some of these results are doubtful; see the notes after them.", "structure": {"cell": {"a": 10.329, "b": 7.727, "c": 9.133}, "sites": [["Ca", "4a", 0.1144, 0.0027, 0], ["Ca", "4a", 0.1796, 0.4933, 0.0482], ["Ga", "4a", 0.094, 0.6853, 0.6717], ["Ga", "4a", 0.1166, 0.2838, 0.6729], ["Ga", "4a", 0.129, 0.6917, 0.3448], ["Ga", "4a", 0.1517, 0.2399, 0.3458], ["O", "4a", 0.0314, 0.4764, 0.6081], ["O", "4a", 0.0423, 0.2404, 0.8529], ["O", "4a", 0.047, 0.1729, 0.1944], ["O", "4a", 0.0921, 0.1338, 0.5157], ["O", "4a", 0.1798, 0.6578, 0.8443], ["O", "4a", 0.1974, 0.4706, 0.3193], ["O", "4a", 0.2058, 0.7455, 0.5223], ["O", "4a", 0.2037, 0.7946, 0.1789]], "relaxed_in": "r²SCAN", "starting_structure": "a measured one from the Crystallography Open Database"}, "values": {"host_band_gap_eV": 4.87, "stable_charges": [1], "further_charges_may_be_stable": true, "transition_levels": [], "formation_energy_with_fermi_level_at_valence_band_top_eV": {"+1": -3.54}, "formation_energy_with_fermi_level_in_mid_gap_eV": -1.1, "growth_for_these_energies": {"favours_the_defect": "most", "chemical_potentials_from_elements_at_0_K_eV": {"Si": -3.02, "Ga": -0.16}, "in_equilibrium_with": ["solid CaGa₄O₇ from the Materials Project", "solid GaO from our own calculations", "solid Ca₂SiO₄ from the Materials Project"]}}, "ground_state": {"method": "r²SCAN", "program": "our DFT code", "energy_above_hull_meV_per_atom": 0, "magnetic_order": "none"}, "notes_on_the_results": {"notes": ["Charges from +1 to −1 were calculated, in a supercell of 112 atoms whose images lie 12.0 Å apart. There, at one mean-value k-point, away from Γ, VASP relaxed 13 defect structures with PBEsol, and then, with r²SCAN, the best at each charge that the defect held. A relaxation stops, often at its first step in the second functional, once it is predicted to gain under 4 meV more in the first or 8 meV in the second, and that gain is counted. One that runs out of steps may have up to 50 meV left. The size correction (after Kumagai and Oba) uses a static permittivity of 10.7 to 12.6 by axis. Of three sites it is on the one that is lowest at a charge of +1, by 0.27 and 0.31 eV in PBEsol. Its other charges were started only there, and on another site its levels may differ. Of the four sites that Ga has, only three were calculated.", "Aligned by the mean electrostatic potential, HSE06's valence-band top lies 0.78 eV below r²SCAN's, and its conduction-band bottom 0.34 eV above r²SCAN's, whose gap is 3.75 eV with the supercell's settings. Unless it is said below, a deep level stays put while those edges move, so its depth changes by that edge's shift.", "At a charge of +1, it has 4 O at 1.64 Å, where Ga had 4 O at 1.82 to 1.85 Å. At a charge of −1, it has 4 O at 1.64 Å, where Ga had 4 O at 1.82 to 1.85 Å, and one O atom has moved 1.6 Å away from the defect's site.", "At a charge of −1 the extra electrons spread widely from each of the search's usual starting structures that settled in PBEsol, whose conduction band lies too low. So four distorted starting structures were relaxed again at a k-point where that band lies 0.73 eV higher. The lowest structure that kept those electrons localised was relaxed in r²SCAN at the usual k-point, and kept them there too.", "At a charge of −1, but for the move of the conduction-band bottom to HSE06's, electrons are bound hardly more deeply than in the perfect crystal, if at all, and may lie on the host. So that charge isn't counted. Whether a charge more negative than +1 is stable isn't known, since that turns on an energy that this method can't give.", "These numbers aren't settled, and are only for information. With the Fermi level at the valence-band top, the formation energy came out at 6.10 eV at a charge of −1. Counted from the valence-band top, the runs put the level (+1/−1) at 4.82 eV.", "O₂ is taken as no richer than at 1000 K and 1 bar, and all else is at 0 K. With the Fermi level less than 3.54 eV above the valence-band top its energy is below zero, so it would form until it had pushed the Fermi level back.", "Only the nearest neighbours are listed, so longer bonds may be left out. HSE06 often makes so wide a gap too narrow, by a few tenths of an eV or, in the widest, by over 2 eV, so levels may lie further from one edge or both than is given, and one just inside the true gap may be missed. The edges' error also passes into the formation energies of charged states, and of those with a shallow or localised carrier."]}, "run_times": {"this_property": ["Our DFT code, r²SCAN single point (56 atoms, 3×3×3 k-mesh): 32 s on 4 vCPUs (AMD EPYC 9R05).", "Our DFT code, HSE06 single point (56 atoms, 8 k-points): 94 s on 32 vCPUs (AMD EPYC).", "Our DFT code, r²SCAN single point with band energies (56 atoms, 36 k-points, bands at 4 k-points): 30 s on 16 vCPUs (Intel Xeon).", "Our DFT code, r²SCAN DFPT Γ-point phonons, permittivity and Born charges with their ground state (56 atoms, 3×3×3 k-mesh, further k-points of its own for the field's response): 15 min on 16 vCPUs (Intel Xeon).", "pydefect, finite-size charge corrections, 13 runs: 2 to 4 s each on 4 vCPUs (AMD EPYC), summing to 32 s.", "Its runs, timed or not, include those on the perfect crystal, and any on an element, but not those behind its hull of competing phases."]}}